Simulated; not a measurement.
{"property": "capture of carriers at a defect's level", "host": "wurtzite GaN", "formula": "GaN", "space_group": "P6_3mc", "defect": "Ca on a site of Ga next to Mg on a site of Ga", "symbol": "Ca_Ga–Mg_Ga", "level": "(-1/-2)", "series": ["Capture at the levels of Ca_Ga–Mg_Ga in wurtzite GaN", "Capture at the (-1/-2) level of Ca_Ga in wurtzite GaN, alone and with a neighbouring defect", "Capture at the (-1/-2) level of Mg_Ga in wurtzite GaN, alone and with a neighbouring defect"], "method": "Every value is calculated by DFT, and not measured, in our plane-wave PAW DFT code. Each is under its method's name: the screened hybrid HSE06; DD-r²SCAN, which is r²SCAN with a share of 1/ε∞ = 0.184 of unscreened exact exchange; the middle-range hybrid HISS; or plain r²SCAN, whose gap is too narrow. The cell has 156 sites, on r²SCAN's lattice, with one mean-value k-point and smooth cutoffs centred on 480 eV (HSE06 and HISS) and 510 eV (DD-r²SCAN and r²SCAN). Each charge's start came from a search of many sites, shapes and spins in r²SCAN and HSE06, on an earlier build. HSE06 relaxed those starts. To find two states that a downhill path joins, one charge's structure is then given the other charge and relaxed. Each method relaxed both states at those spins, and followed each along the line through the minima, with closed shells kept unpolarised. Lower electronic states were searched for at both minima's structures, and not at the other points. The points take a looser SCF tolerance than the default, which moved a test's energy by under 0.2 meV. Where the carrier leaves its orbital on the defect, the difference of the two curves is extended as a straight line. Levels have Kumagai and Oba's correction (Phys. Rev. B 89, 195205), and count from that method's own band edges. The ions beyond the cell are added, as a second vibration that a point charge displaces, to the relaxation energies, Huang–Rhys factors, light, barriers and cross-sections. Cross-sections follow Alkauskas, Yan and Van de Walle (Phys. Rev. B 90, 075202), on each method's anharmonic curves. All take HSE06's electron–phonon coupling with the bands within 26 meV of the edge, uncorrected for the cell's charge, and a point charge's Sommerfeld factor at HSE06's harmonic mean mass. That analysis is by our own code. There is no spin–orbit coupling, dispersion term, vibrational entropy or narrowing of the gap by vibrations.", "lab_check": {"result": "This kind missed most of the marks that were set before it was compared with measurements. Only its levels passed. The figures are HSE06's, mostly for Si, Ge and GaN, and no gate oxide or silicon nitride was checked.", "levels": "Passed in HSE06 and DD-r²SCAN, and missed in the other two. 55 of 57 were found, and missed by 0.13 eV on average (10% of the gap), and by up to 0.67. DD-r²SCAN's missed by 0.13, HISS's by 0.18 and r²SCAN's by 0.28. Differences within a host missed by 0.14 eV, which is 90% of their mean size, though those over 0.2 eV had the right sign in 93% of pairs. The only three in oxides (Ga₂O₃ and ZnO) were all about 0.4 eV too shallow (34 to 71% of their depth). HSE06's gaps of GaN and AlN are 8% too narrow, and the other hybrids' 5 to 16% too wide. Oxides' gaps may be further off.", "relaxation_energies": "Missed. 20 were too large by 0.17 eV on average (53% of the measured mean), as an offset and not a factor, and the other hybrids' were larger still. In GaN about 0.07 eV of that comes from how the measured ones are defined. Changes within a host were good to 28%, and those over 0.1 eV had the right sign in 96% of pairs. Ten phonon energies were 37% too low, largely as they leave out the ions beyond the cell.", "light": "Missed. All 16 energies were too low, by 0.45 eV on average (17%; DD-r²SCAN's missed by 12% and HISS's by 11%) and by up to 1.3 in ZnO, though changes over 0.2 eV within a host all had the right sign. Ten widths in GaN were within 11% on average, but their order was unreliable.", "cross_sections": "Missed badly. 30 of 44 got a value. The 16 that release under three times their relaxation energy were off by a median factor of 10, and by up to 10⁵. The other 14 were off by a median factor of about 6,000, and by up to 10¹⁰ or more, nearly all too low, as were all 7 at attractive centres.", "barriers": "Missed. The cross-sections' own had a value for only 11, which missed by 0.02 eV on average, or as much as their size. Of the 16 classical barriers on the curves, 8 were under 0.1 eV, and the rest were 0.12 to 2.3 eV. So a high barrier or a small cross-section here doesn't show that the real capture is slow."}, "known_error": "A random sample, of 69 levels of 25 defects, was repeated in HSE06 in a cell about twice as large, at one k-point. In gaps over 2 eV the levels moved by 0.3% of the gap on average, the relaxation energies by 1.5% of their mean and the barriers by 5% of theirs. In narrower gaps those were 1.3%, 7% and 27%, the last mostly in a few cases. Cross-sections typically moved under twofold, but at worst by over 10⁵ (in Ge). By the later, fuller set of those repeats, about one in nine distances between the minima, and one in seven Huang–Rhys factors, moved by 10% or more. Searching 26 crossings in all coordinates changed their barriers by about 20% of their mean, and lowered 5 by over 0.1 eV. In a small cell, VASP's HSE06 repeated 172 sums of the two relaxation energies to 0.3% of their mean in the wider gaps, and to 0.5% in the narrower. In one more it ended in another electronic state, and was 55% higher. A barrier that rests on an extended curve is rough. Searching 61 defects again, with three times the random moves, found a lower state at 7 of their 183 stable charges (4%).", "definitions": "Q is the mass-weighted distance along the straight line from the higher charge's minimum (x = 0) to the lower's (x = 1). A charge's relaxation energy is its energy at the other's structure above its own minimum. Its phonon energy is from the cell's curvature along Q about that minimum, and its Huang–Rhys factor counts the phonons in its relaxation. A barrier on the curves is the least classical energy at which the two states meet, with the carrier at its band's edge. Tunnelling or a crossing off the line can make a real activation energy far lower, and a repulsive centre's field adds to it. Marcus's is (released − λ)²/4λ, for the mean relaxation energy λ, where the two are within twofold. A capture is inverted if it releases more than the final charge's relaxation energy. Light's energies are vertical ones, between the level and that band's edge. They're given where they lie in the gap and both charges keep the carrier on the defect, and don't show that it glows. A width is at half height, for a Gaussian. It takes one vibration along the line for all those in the cell, and so is narrower than they would give wherever soft and stiff ones both take part. A cross-section is for direct capture by many phonons alone, into one final structure, and is the coefficient over √(3kT/m), with the density-of-states mass. It leaves out capture through excited or hydrogen-like states, other vibrations, Auger capture and light, so a real one can be far larger. The carrier is taken to be in its band, though many oxides trap holes by themselves. A host's atom between the sites, with an empty site beside it, has sometimes just swung aside by about 1 Å, with its bonds whole. A small v is a vacancy.", "notes_with_values_in_HSE06_unless_they_name_another_method": ["Some of these results are doubtful; see the notes after them."], "band_gap_eV": {"HSE06": 3.21, "DD-r²SCAN": 3.69, "HISS": 4.06, "r²SCAN": 2.36}, "level_above_valence_band_eV": {"HSE06": 1.27, "DD-r²SCAN": 1.57, "HISS": 1.69, "r²SCAN": 0.82}, "distance_between_the_minima_u½Å": {"HSE06": 1.88, "DD-r²SCAN": 1.9, "HISS": 1.89, "r²SCAN": 1.75}, "longest_move_of_an_atom_Å": {"HSE06": 0.15, "DD-r²SCAN": 0.15, "HISS": 0.14, "r²SCAN": 0.15}, "part_of_each_relaxation_energy_from_ions_beyond_the_cell_eV": 0.14, "states": [{"charge": -1, "net_spin_μB": 1, "structure_in_HSE06": "One Mg lies on a 4-fold site of Ga, with 4 N at 2.01 to 2.09 Å. One Ca lies on a 4-fold site of Ga, with 4 N at 2.21 to 2.26 Å. Those two atoms are 3.17 Å apart.", "relaxation_is_a_rough_one_from_an_extended_curve_in": "r²SCAN", "relaxation_energy_eV": {"HSE06": 0.59, "DD-r²SCAN": 0.63, "HISS": 0.71, "r²SCAN": 0.38}, "phonon_energy_meV": {"HSE06": 33, "DD-r²SCAN": 34, "HISS": 36, "r²SCAN": 29}, "Huang_Rhys_factor": {"HSE06": 15.0, "DD-r²SCAN": 16.0, "HISS": 17.0, "r²SCAN": 9.8}}, {"charge": -2, "net_spin_μB": 0, "structure_in_HSE06": "One Mg lies on a 4-fold site of Ga, with 4 N at 1.99 to 2.07 Å. One Ca lies on a 4-fold site of Ga, with 4 N at 2.18 to 2.26 Å. Those two atoms are 3.18 Å apart.", "relaxation_energy_eV": {"HSE06": 0.66, "DD-r²SCAN": 0.68, "HISS": 0.74, "r²SCAN": 0.54}, "phonon_energy_meV": {"HSE06": 35, "DD-r²SCAN": 36, "HISS": 38, "r²SCAN": 34}, "Huang_Rhys_factor": {"HSE06": 16.0, "DD-r²SCAN": 17.0, "HISS": 17.0, "r²SCAN": 13.0}}], "electron_capture": {"reaction": "Ca_Ga–Mg_Ga(-1) + e⁻ → Ca_Ga–Mg_Ga(-2)", "centre": "repulsive", "energy_released_eV": {"HSE06": 1.94, "DD-r²SCAN": 2.12, "HISS": 2.37, "r²SCAN": 1.55}, "Marcus's_barrier_eV": {"HSE06": 0.7, "DD-r²SCAN": 0.81, "HISS": 0.92, "r²SCAN": 0.63}, "emitted_light_eV": {"HSE06": 1.28, "DD-r²SCAN": 1.43, "HISS": 1.62, "r²SCAN": 1.0}, "its_width_at_0_K_eV": {"HSE06": 0.41, "DD-r²SCAN": 0.42, "HISS": 0.44, "r²SCAN": 0.39}, "absorbed_light_that_frees_the_carrier_eV": {"HSE06": 2.53, "DD-r²SCAN": 2.75, "HISS": 3.08}, "doubts_on_the_cross_section": "With the coupling at Ca_Ga–Mg_Ga(-1) instead, HSE06 gives under 1e-24 cm².", "direct_multiphonon_cross_section_at_300_K_cm²": {"HSE06": 3e-23, "DD-r²SCAN": 2.6e-24, "HISS": "under 1e-24", "r²SCAN": 1.6e-21}, "in_HSE06": {"coupling_eV_per_u½Å": 0.0078, "coupling_taken_at": "Ca_Ga–Mg_Ga(-2)", "Sommerfeld_factor_at_300_K": 0.034, "coefficient_at_300_K_cm³_per_s": 7.8e-16, "cross_section_cm²": {"150 K": 1.3e-24, "450 K": 3.9e-22}, "its_activation_energy_near_300_K_eV": 0.15}}, "hole_capture": {"reaction": "Ca_Ga–Mg_Ga(-2) + h⁺ → Ca_Ga–Mg_Ga(-1)", "centre": "attractive", "energy_released_eV": {"HSE06": 1.27, "DD-r²SCAN": 1.57, "HISS": 1.69, "r²SCAN": 0.82}, "barrier_rests_on_an_extended_curve_in": "HSE06, DD-r²SCAN, HISS and r²SCAN", "Marcus's_barrier_eV": {"HSE06": 0.17, "DD-r²SCAN": 0.32, "HISS": 0.32, "r²SCAN": 0.07}, "emitted_light_eV": {"HSE06": 0.68, "DD-r²SCAN": 0.94, "HISS": 0.98}, "its_width_at_0_K_eV": {"HSE06": 0.37, "DD-r²SCAN": 0.39, "HISS": 0.43}, "absorbed_light_that_frees_the_carrier_eV": {"HSE06": 1.93, "DD-r²SCAN": 2.26, "HISS": 2.43, "r²SCAN": 1.36}, "doubts_on_the_cross_section": "An attractive centre often captures much faster through its hydrogen-like states.", "direct_multiphonon_cross_section_at_300_K_cm²": {"HSE06": 1.4e-15, "DD-r²SCAN": 6e-17, "HISS": 6.4e-17, "r²SCAN": 1.2e-14}, "its_range_among_the_hybrids_in_decades": 1.4, "in_HSE06": {"coupling_eV_per_u½Å": 0.027, "coupling_taken_at": "Ca_Ga–Mg_Ga(-1)", "Sommerfeld_factor_at_300_K": 23.0, "coefficient_at_300_K_cm³_per_s": 1.4e-08, "cross_section_cm²": {"150 K": 1.2e-15, "450 K": 2.2e-15}, "its_activation_energy_near_300_K_eV": 0.02}}, "agreement_between_methods": {"the_level_lies": {"in the gap's lower half": "HSE06, DD-r²SCAN, HISS and r²SCAN"}, "the_lower_barrier_on_the_curves_is": {"the hole's": "HSE06, DD-r²SCAN, HISS and r²SCAN"}, "the_electron's_capture_is": {"inverted": "HSE06, DD-r²SCAN, HISS and r²SCAN"}, "the_hole's_capture_is": {"inverted": "HSE06, DD-r²SCAN, HISS and r²SCAN"}, "range_of_λ_among_the_hybrids_as_percent_of_its_mean": 16}, "atoms_in_HSE06": {"orbital_that_takes_the_carrier": "By Löwdin's projections at x = 0.5 and one k-point, which can make like atoms differ, it has 69% on N4 (mostly p), and 4% on the half of the atoms that is furthest from the defect.", "bonds_and_near_distances_that_change_most_Å_from_-1_to_-2": ["N4–Mg1 2.086 → 1.993", "N3–Ca1 3.046 → 3.126", "Ga2–N4 1.927 → 1.848", "N4–Ga1 1.928 → 1.849", "N4–Ca1 2.232 → 2.185", "Ga2–N8 1.942 → 1.981"], "columns": "atom | place at x = 0, in Å from the defect's middle | move to x = 1, in Å | moments at x = 0 and 1, in μB | Bader charges likewise", "nearest_atoms": ["Mg1 | 0.78 -0.45 -1.30 | 0.01 0.00 0.12 | 0.02 0.00 | 1.68 1.68", "Ca1 | -0.78 0.45 1.30 | -0.07 0.04 0.07 | 0.07 0.00 | 1.46 1.45", "N1 | 0.74 -2.39 -1.82 | 0.00 0.01 0.00 | 0.01 0.00 | -1.81 -1.80", "N2 | 2.44 0.55 -1.82 | -0.01 0.00 0.00 | 0.01 0.00 | -1.81 -1.80", "N3 | -0.94 0.54 -1.74 | 0.00 0.00 -0.02 | 0.00 0.00 | -1.83 -1.81", "N4 | 1.10 -0.63 0.75 | -0.12 0.07 0.05 | 0.70 0.00 | -1.39 -1.87", "N5 | -2.66 -0.55 0.73 | -0.03 -0.02 -0.02 | 0.01 0.00 | -1.74 -1.75", "N6 | -0.85 2.58 0.74 | 0.00 0.04 -0.02 | 0.01 0.00 | -1.74 -1.75", "N7 | -0.84 0.48 3.56 | -0.01 0.01 0.07 | 0.00 0.00 | -1.74 -1.75", "Ga1 | 0.78 -2.38 1.49 | 0.01 0.10 -0.04 | 0.02 0.00 | 1.67 1.67", "Ga2 | 2.46 0.52 1.49 | -0.08 -0.06 -0.04 | 0.02 0.00 | 1.67 1.67", "N8 | 2.34 0.49 3.43 | 0.01 0.00 0.00 | 0.00 0.00 | -1.69 -1.70", "N9 | 2.37 -3.23 0.81 | 0.00 -0.02 0.01 | 0.04 0.00 | -1.68 -1.69", "N10 | 3.99 -0.44 0.81 | 0.02 0.01 0.01 | 0.04 0.00 | -1.68 -1.69"]}, "curves_in_HSE06": {"columns": "x | Q in u½Å | the cell's energy in eV above its own minimum, of Ca_Ga–Mg_Ga(-1) | of Ca_Ga–Mg_Ga(-2). Brackets mark a point that the curve leaves out, as one charge's electrons are changing their state there or before it, and a dash one that wasn't obtained.", "points": ["-2.43 | -4.56 | 2.585 | 5.284", "-1.76 | -3.30 | 1.390 | 3.563", "-1.14 | -2.14 | 0.595 | 2.219", "-0.55 | -1.03 | 0.140 | 1.200", "0.00 | 0.00 | 0.000 | 0.513", "0.25 | 0.47 | 0.029 | 0.291", "0.50 | 0.94 | 0.115 | 0.131", "0.75 | 1.41 | 0.256 | 0.033", "1.00 | 1.88 | 0.445 | 0.000", "1.52 | 2.85 | (0.853) | 0.144", "2.05 | 3.85 | – | 0.604", "2.59 | 4.87 | – | 1.402", "3.16 | 5.94 | – | 2.600"]}, "host_crystal": {"primitive_cell_Å": ["3.1839 0.0000 0.0000", "-1.5920 2.7574 0.0000", "0.0000 0.0000 5.1846"], "supercell_matrix": [[3, -1, 1], [-2, -3, 2], [1, -2, -2]], "nearest_image_Å": 12.6, "means_over_directions_in_r²SCAN": {"optical_permittivity": 5.43, "static_permittivity": 9.95, "mean_longitudinal_optical_phonon_meV": 91}, "masses_of_one_band_and_valley_in_HSE06": {"electron": {"density_of_states": 0.2, "harmonic_mean": 0.2}, "hole": {"density_of_states": 1.4, "harmonic_mean": 0.51}}}, "notes_on_the_results": {"notes_with_values_in_HSE06_unless_they_name_another_method": ["In the search for starts this pair at -2 lay above its separated parts at every Fermi level, so there it isn't bound, and would last only while they can't move."]}, "run_times": ["HSE06 relaxation and search for lower electronic states in our DFT code, 3 runs (156 atoms): 23 to 27 s each on one H100.", "HSE06 in our DFT code: both charges' relaxations, the points of both curves, and the searches for lower electronic states (156 atoms): 160 s on one H100.", "HSE06 relaxation of the perfect supercell, and band edges in the primitive cell, in our DFT code (156 atoms): 19 s on one H200.", "HSE06 electron–phonon couplings with the band edges in our DFT code (156 atoms): 159 s on one H100.", "DD-r²SCAN in our DFT code: both charges' relaxations, the points of both curves, and the searches for lower electronic states (156 atoms): 199 s on one H100.", "DD-r²SCAN relaxation of the perfect supercell, and band edges in the primitive cell, in our DFT code (156 atoms): 17 s on one H200.", "HISS in our DFT code: both charges' relaxations, the points of both curves, and the searches for lower electronic states (156 atoms): 225 s on one H100.", "HISS relaxation of the perfect supercell, and band edges in the primitive cell, in our DFT code (156 atoms): 28 s on one H200.", "r²SCAN in our DFT code: both charges' relaxations, the points of both curves, and the searches for lower electronic states (156 atoms): 838 s on 32 vCPUs (AMD EPYC 9755).", "r²SCAN relaxation of the perfect supercell, and band edges in the primitive cell, in our DFT code (156 atoms): 12 s on one H200."]}